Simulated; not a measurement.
{"formula": "Hf4N5", "space_group": "I4/m", "property": "orbital make-up of the electronic states", "method": {"name": "r²SCAN, with Löwdin's projections of the states", "program": "our DFT code", "known_error": "In our tests on 61 crystals, our DFT code and VASP agreed within 0.05 eV on a centre and 1 point on a share nine times in ten, but another choice of orbitals often changes a share by 10 to 60% of itself, and typically moves a centre by 0.1 eV, or by 0.3 for an early metal's d and 0.7 for a metal's p."}, "notes": ["Our DFT code projects the states on free atoms' orbitals, made orthogonal by Löwdin's method, and our own script averages over energy, so counts and shares are approximate.", "A shell's centre is the mean energy of the middle 80% of its filled states, over all its element's atoms, and its marks are the means around their 10% and 90% points. Its count includes its share of the bonds, so a formally empty shell has one too.", "What a shell has below the lowest energy that is counted, as in the 2s bands of N, O and F, is left out, so its count can be short.", "Energies are from the Fermi level, and states are counted down to −12 eV. A shell may have gaps between its marks, so its centre is a mean and needn't be a level. Weight in a distant band can pull a mark far out, and the centre too.", "Densities of states are of both spins, and are converged to about 5%, except beside narrow peaks and in dips. Those at the Fermi level are averaged over about 0.1 eV, so beside a steep edge they take in its tail.", "The rest of the states lies in shells that aren't named, such as most elements' outer s, or in no orbital, as between the atoms. Most metals' empty p shells aren't projected on, so their neighbours' counts and shares take in part of that weight.", "These states are calculated without spin–orbit coupling, which would split Hf 5d."], "values": {"filled_shells": {"Hf 5d": {"electrons_per_atom": 2.1, "centre_eV": -4.8, "lower_mark_eV": -6.7, "upper_mark_eV": -1.8}, "N 2p": {"electrons_per_atom": 4.1, "centre_eV": -4.54, "lower_mark_eV": -6.5, "upper_mark_eV": -2.6}}, "states_at_the_fermi_level_per_eV_per_atom": 0.16, "mean_states_per_eV_per_atom_in_ranges_from_the_fermi_level": {"−1.5 to 0 eV": 0.074, "−0.3 to 0 eV": 0.15, "0 to 0.3 eV": 0.2, "0 to 1.5 eV": 0.25}, "shares_at_the_fermi_level_percent": {"Hf 5d": 75, "N 2p": 22, "the rest": 3}, "states_at_the_fermi_level_per_eV_per_atom_of_its_element": {"Hf 5d": 0.27, "N 2p": 0.066}}, "structure": {"cell": {"a": 7.153, "c": 4.414}, "sites": [["Hf", "8h", 0.1027, 0.2894, 0], ["N", "2a", 0, 0, 0], ["N", "8h", 0.1828, 0.6089, 0]], "relaxed_in": "r²SCAN", "starting_structure": "a calculated one from the Alexandria database"}, "ground_state": {"method": "r²SCAN", "program": "our DFT code", "energy_above_hull_meV_per_atom": 32, "magnetic_order": "none"}, "notes_on_the_results": {"notes": ["Within 1.5 eV of the Fermi level the density of states, per eV and atom and averaged over about 0.1 eV, is highest (0.30) at the upper end of that range. Unaveraged, it is under 0.002, as in a gap or a very light band, from about −1.99 to −0.99 eV."]}, "run_times": {"this_property": ["Our DFT code, r²SCAN single point with density of states (9 atoms, 10×10×10 k-mesh, 18×18×18 k-mesh for the density of states): 30 s on 16 vCPUs (AMD EPYC)."]}}